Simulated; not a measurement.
{"formula": "RbCdAuS2", "space_group": "Pcca", "property": "large polarons", "method": {"name": "r²SCAN+rVV10, by Fröhlich's model and Feynman's solution of it, from the band masses, the Born charges and the vibrations at Γ, with the response to a field in r²SCAN", "program": "dft", "known_error": "In our tests on six simple semiconductors and halides, the electrons' coupling lay within 20% of the value that follows from measurements in five (listed by Devreese, arXiv:cond-mat/0004497) and was half of it in CuCl (whose measured phonon we took from memory), and holes, edges of d or f bands and compounds of Pb, Bi or Po weren't tested."}, "notes": ["Spin–orbit coupling is left out. Where an edge is made of the levels of Au, other than s levels, it can change that carrier's mass severalfold, and the other values change with the mass.", "Masses are in electron masses, at the polar phonons' energy from each band edge, and α is the Fröhlich coupling. The model leaves out short-range forces, which can trap a carrier whatever its α.", "Here k is in the reciprocal vectors of the cell that is given.", "The remaining notes are on the crystal's structure and ground state.", "The gap in r²SCAN+rVV10 is typically 20 to 30% too narrow, by our tests."], "values": {"electron_frohlich_coupling": 1.8, "electron_polaron_binding_meV": 35, "electron_polaron_mass_m_e": 0.58, "hole_frohlich_coupling": 2.67, "hole_polaron_binding_meV": 53, "hole_polaron_mass_m_e": 1.6, "mean_longitudinal_polar_phonon_meV": 19}, "structure": {"cell": {"a": 13.787, "b": 5.622, "c": 6.868}, "sites": [["Rb", "4c", 0, 0.2866, 0.25], ["Cd", "4d", 0.25, 0, 0.0903], ["Au", "4e", 0.25, 0.5, 0.3461], ["S", "8f", 0.1343, 0.2019, 0.8418]], "relaxed_in": "r²SCAN+rVV10", "starting_structure": "a measured one from the Crystallography Open Database"}, "ground_state": {"method": "r²SCAN+rVV10", "program": "dft", "energy_above_hull_meV_per_atom": 3, "magnetic_order": "none"}, "notes_on_the_results": {"notes": ["ε∞ is 4.68 and ε₀ is 8.77, and 1/ε∞ − 1/ε₀, as a mean over directions, is 0.100. The longitudinal polar modes that screen most lie between 7 and 42 meV. One mean stands for them only roughly.", "Electrons, at a point near k = (0, 0.13, 0): the conductivity mass is 0.41, and α uses ⟨√m⟩² = 0.41. Summed over the polar modes, α is 1.80, and with a mean phonon of 19 meV the length √(ħ/2mω) is 21.9 Å. The polaron is bound by 35.4 meV, and its mass is 0.58.", "Holes, at the zone-boundary point k = (0, 0.5, 0): the conductivity mass is 0.86, and α uses ⟨√m⟩² = 0.92. Summed over the polar modes, α is 2.67, and with a mean phonon of 19 meV the length √(ħ/2mω) is 14.6 Å. The polaron is bound by 53.5 meV, and its mass is 1.6. With the band's anisotropy, the coupling is taken to add to the polaron's mass as α = 2.96 would in a round band. By direction and band, the masses run from about 0.59 to 2.0 or more, so one mass stands for them only roughly."]}, "run_times": {"this_property": ["r²SCAN+rVV10 finite-difference Γ-point phonons with their ground state (20 atoms, 36 k-points): 4.7 min on 16 vCPUs (Intel Xeon).", "r²SCAN DFPT permittivity and Born charges with their ground state (20 atoms, 36 k-points, further k-points of its own for the field's response): 49 s on 16 vCPUs (AMD EPYC).", "r²SCAN+rVV10 single point with band energies, 2 runs (20 atoms, 16 k-points): 13 s (bands at 56 k-points) and 46 s (bands at 98 k-points) on 16 vCPUs.", "Together these used 1.7 vCPU-hours."]}}